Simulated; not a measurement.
{"material": "amorphous Si₄₈B₃₀Al₂₂ oxynitride with 35% N", "family": "silicate glasses and oxynitrides", "design": {"base": "Si", "second": "Al", "second_percent": 22, "third": "B", "third_percent": 30, "fourth": null, "fourth_percent": 0, "nitrogen": 35}, "nominal_atomic_percent": {"Al": 8.87, "B": 12.09, "N": 20.89, "O": 38.8, "Si": 19.35}, "method": "One cell of this glass, which learned potentials quenched from the melt and DFT then relaxed. One cell's values scatter about the glass's. Springs kept the hot anions from pairing. So fast a quench leaves more disorder than a real glass has, and the composition may really crystallise or unmix. VASP then calculated the cells in r²SCAN+rVV10 at one k-point, without spin. A cell counts as relaxed if no force is over 0.15 eV/Å. A learned potential proposes how the ions follow a strain or a field, and directions in which it slides are pinned. That can leave one cell's modulus a fifth too high. The moduli are Voigt's averages, an upper bound. Neighbours are counted within 1.32 times the cation's usual distance to its three nearest anions, and their means are over the cations. The mean bond length averages each kind of bond's median. The formation energy is from the elements' crystals and molecules, whose runs had their own cutoff and k-meshes, with no correction. The electrons' responses are plain r²SCAN's. The spectrum is of independent electrons on a finer mesh, with the empty bands raised by HSE06's shift. Tauc's line is fitted where α is 30,000 to 200,000 per cm, and no gap is given where it ends well below the cells' lowest transitions. The index is at 633 nm, from ε∞ in a finite field, with that spectrum's dispersion.", "check_against_measurements": {"summary": "Against measurements on dense films and bulk glasses of oxides and oxynitrides, this method's mean error, and its root-mean-square error in a change, were: density 1% low and 5% (45 cases); Young's modulus 18% low and 21% (29 cases); index 1% high and 3% (34 cases); dielectric constant κ 3% low and 37% (76 cases); Tauc gap 13% low and 23% (31 cases, and 1 with no value). Over amorphous materials of all sorts, they were 1% high and 2% for 50 bond lengths, and 1% high and 13% for 53 coordination numbers. No formation energy or thermal conductivity was compared.", "properties": {"density": {"bar": "met", "least_change_taken_as_resolved": "12%"}, "Young's modulus": {"bar": "missed, with an error in a change of 21% (23% among films), against a bar of 11% and 64% for predicting no change", "least_change_taken_as_resolved": "26%"}, "refractive index": {"bar": "missed, with an error in a change of 4.1% among films, against a bar of 3.5% and 19% for predicting no change", "least_change_taken_as_resolved": "7%"}, "dielectric constant κ": {"bar": "missed, with an error in a change of 37% (45% among films), against a bar of 15% and 90% for predicting no change", "least_change_taken_as_resolved": "57%"}, "Tauc gap": {"bar": "missed, with an error in a change of 23%, against a bar of 9% and 39% for predicting no change", "least_change_taken_as_resolved": "26%"}, "mean bond length": {"bar": "missed, with an error in a change of 2.7% among films, against a bar of 2% and 22% for predicting no change", "least_change_taken_as_resolved": "4%"}, "mean coordination number": {"bar": "missed, with an error in a change of 13% (15% among films), against a bar of 10% and 69% for predicting no change", "least_change_taken_as_resolved": "17%"}}}, "atoms_in_the_cell": {"Al": 8, "B": 12, "N": 20, "O": 38, "Si": 19}, "density_g_per_cm3": 2.721, "youngs_modulus_gpa": 130.094, "mean_coordination": 3.769, "mean_bond_length_angstrom": 1.64, "formation_energy_ev_per_atom": -2.164, "static_dielectric_constant": 6.419, "refractive_index": 1.731, "tauc_gap_ev": 4.888, "bulk_modulus_gpa": 81.95, "shear_modulus_gpa": 52.652, "electronic_dielectric_constant": 2.94, "hse06_gap_between_levels_at_gamma_ev": 4.928, "failures": [], "structure_from_the_learned_potential": {"cubic_cell_side_angstrom": 10.3, "positions_angstrom": {"Al": [[4.45, 8.274, 2.751], [4.975, 1.223, 6.686], [8.021, 1.58, 2.352], [7.581, 3.277, 9.906], [3.042, 8.111, 10.127], [2.7, 2.092, 4.367], [9.018, 8.829, 6.003], [2.142, 4.963, 0.44]], "B": [[7.659, 5.555, 7.683], [9.214, 7.339, 8.325], [7.66, 1.62, 7.84], [5.789, 4.923, 8.999], [1.615, 8.966, 2.046], [0.954, 0.404, 6.304], [5.678, 8.744, 9.363], [1.697, 0.095, 8.808], [10.065, 2.221, 3.372], [6.002, 2.116, 4.209], [8.154, 3.577, 6.859], [0.15, 10.188, 3.911]], "N": [[9.944, 6.226, 2.106], [8.352, 4.573, 0.576], [1.464, 9.823, 7.486], [4.178, 1.84, 8.305], [8.534, 2.849, 8.148], [3.114, 3.477, 0.035], [10.2, 10.051, 5.305], [0.399, 1.744, 6.82], [6.95, 5.808, 8.893], [2.848, 9.96, 9.613], [1.325, 9.586, 3.31], [8.346, 0.575, 8.589], [5.874, 3.65, 9.624], [8.924, 6.147, 7.424], [9.018, 3.202, 2.847], [9.25, 7.074, 9.779], [0.811, 2.476, 4.208], [0.745, 4.713, 5.816], [4.475, 5.062, 8.39], [8.8, 3.331, 5.618]], "O": [[1.577, 6.719, 10.177], [9.712, 7.146, 5.016], [4.778, 6.628, 3.245], [4.0, 9.432, 3.934], [7.118, 6.943, 1.102], [0.562, 8.68, 1.189], [7.306, 8.777, 5.837], [4.904, 1.746, 4.955], [3.242, 5.888, 1.382], [5.348, 7.124, 6.659], [6.499, 3.43, 4.283], [2.324, 0.596, 5.407], [6.697, 1.281, 3.378], [0.948, 7.01, 7.166], [3.163, 7.592, 8.092], [3.193, 5.83, 6.19], [2.365, 8.255, 5.535], [7.169, 4.524, 6.886], [5.814, 10.186, 9.718], [4.643, 3.927, 2.298], [7.672, 1.678, 0.586], [2.71, 5.029, 3.775], [8.109, 5.507, 3.903], [6.572, 8.467, 8.397], [0.727, 1.001, 9.307], [6.668, 1.664, 7.006], [4.961, 9.773, 6.789], [8.308, 8.156, 3.091], [8.001, 9.479, 0.803], [9.634, 0.874, 3.033], [2.936, 2.066, 2.657], [9.303, 8.516, 7.715], [2.882, 8.506, 1.677], [2.907, 3.239, 5.671], [4.554, 1.48, 0.772], [0.718, 4.11, 1.001], [5.887, 8.994, 2.155], [4.805, 7.994, 9.998]], "Si": [[4.119, 6.352, 7.364], [8.023, 3.921, 4.208], [7.909, 6.102, 10.272], [7.277, 8.374, 1.82], [3.776, 2.754, 1.478], [2.567, 9.501, 4.547], [9.631, 4.515, 1.655], [9.86, 1.531, 8.284], [4.255, 3.403, 9.075], [2.437, 4.727, 5.339], [3.941, 5.366, 2.721], [9.056, 6.767, 3.489], [6.05, 8.593, 6.807], [4.147, 0.768, 9.657], [0.205, 3.044, 5.69], [10.227, 6.109, 6.313], [0.177, 7.188, 0.652], [1.987, 8.247, 7.094], [7.486, 0.24, 10.007]]}}, "structure_relaxed_by_dft": {"cubic_cell_side_angstrom": 10.255, "positions_angstrom": {"Al": [[4.438, 8.243, 2.742], [4.931, 1.204, 6.658], [7.986, 1.557, 2.343], [7.552, 3.248, 9.859], [3.045, 8.035, 10.097], [2.74, 2.065, 4.373], [8.973, 8.815, 5.955], [2.14, 4.945, 0.432]], "B": [[7.596, 5.547, 7.646], [9.168, 7.324, 8.281], [7.621, 1.602, 7.794], [5.756, 4.893, 8.963], [1.622, 8.944, 2.038], [0.954, 0.405, 6.287], [5.661, 8.687, 9.313], [1.693, 0.087, 8.795], [10.035, 2.214, 3.342], [5.943, 2.116, 4.186], [8.109, 3.569, 6.826], [0.157, 10.162, 3.886]], "N": [[9.903, 6.21, 2.105], [8.328, 4.549, 0.557], [1.452, 9.776, 7.477], [4.139, 1.813, 8.262], [8.493, 2.841, 8.112], [3.085, 3.442, 0.033], [10.153, 10.029, 5.278], [0.411, 1.754, 6.805], [6.891, 5.802, 8.86], [2.837, 9.896, 9.598], [1.334, 9.559, 3.296], [8.313, 0.561, 8.548], [5.848, 3.613, 9.569], [8.865, 6.124, 7.393], [8.975, 3.198, 2.838], [9.197, 7.066, 9.736], [0.815, 2.446, 4.189], [0.737, 4.705, 5.771], [4.437, 5.026, 8.351], [8.754, 3.322, 5.587]], "O": [[1.567, 6.684, 10.13], [9.686, 7.131, 4.997], [4.799, 6.602, 3.23], [4.001, 9.384, 3.94], [7.097, 6.898, 1.14], [0.567, 8.662, 1.178], [7.265, 8.73, 5.773], [4.829, 1.741, 4.923], [3.287, 5.876, 1.324], [5.341, 7.068, 6.626], [6.438, 3.43, 4.28], [2.328, 0.588, 5.413], [6.655, 1.285, 3.368], [0.94, 6.964, 7.178], [3.162, 7.554, 8.064], [3.174, 5.825, 6.138], [2.329, 8.202, 5.512], [7.113, 4.506, 6.854], [5.785, 10.138, 9.669], [4.629, 3.898, 2.287], [7.641, 1.662, 0.582], [2.689, 5.045, 3.718], [8.049, 5.506, 3.887], [6.56, 8.441, 8.341], [0.72, 1.005, 9.296], [6.629, 1.637, 6.953], [4.918, 9.712, 6.751], [8.288, 8.152, 3.096], [7.979, 9.424, 0.797], [9.589, 0.867, 2.987], [2.929, 2.036, 2.657], [9.255, 8.496, 7.659], [2.887, 8.456, 1.684], [2.899, 3.253, 5.642], [4.556, 1.471, 0.768], [0.734, 4.088, 1.03], [5.862, 8.981, 2.142], [4.81, 7.927, 9.961]], "Si": [[4.097, 6.314, 7.325], [7.966, 3.918, 4.19], [7.865, 6.079, 10.229], [7.251, 8.345, 1.831], [3.751, 2.727, 1.47], [2.561, 9.453, 4.539], [9.591, 4.501, 1.652], [9.819, 1.522, 8.256], [4.227, 3.37, 9.029], [2.418, 4.729, 5.283], [3.952, 5.353, 2.688], [9.02, 6.751, 3.484], [6.022, 8.546, 6.757], [4.129, 0.747, 9.62], [0.206, 3.034, 5.656], [10.173, 6.088, 6.295], [0.168, 7.171, 0.652], [1.973, 8.204, 7.079], [7.457, 0.224, 9.958]]}}, "run_times": ["melt and quench on the learned potential PET-MAD-S 1.6 (with VASP's single points, to correct its pressure), 6 runs (97 to 102 atoms): 5,406 to 6,277 s each on 4 vCPUs (AMD EPYC).", "r²SCAN+rVV10 relaxation in VASP, 6 runs (97 to 102 atoms): 229 to 572 s each on 16 vCPUs (AMD EPYC).", "r²SCAN response to a field in VASP, 4 runs (97 to 102 atoms): 723 to 1,354 s each on 16 vCPUs (AMD EPYC, Intel Xeon).", "r²SCAN+rVV10 force constants in VASP, 4 runs (97 to 102 atoms): 238 to 685 s each on 16 vCPUs (AMD EPYC, Intel Xeon).", "r²SCAN+rVV10 elastic constants in VASP, 6 runs (97 to 102 atoms): 499 to 1,124 s each on 16 vCPUs (AMD EPYC, Intel Xeon).", "HSE06 levels in VASP, 4 runs (97 to 102 atoms): 102 to 168 s each on 16 vCPUs (AMD EPYC, Intel Xeon).", "r²SCAN optical spectrum in VASP, 4 runs (97 to 102 atoms): 252 to 519 s each on 16 vCPUs (AMD EPYC, Intel Xeon).", "r²SCAN response to a field in VASP (again, by damped steps, as the Born charges had missed their sum rule) (102 atoms): 1,699 s on 16 vCPUs (Intel Xeon)."]}